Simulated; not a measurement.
{"formula": "ZrTiSi2", "space_group": "Pmn2_1", "property": "relaxed structure and formation energy", "method": {"name": "r²SCAN", "program": "dft", "known_error": "On alloys and other crystals with few anions or none in our tests, it missed measured formation enthalpies by 0.05 eV per atom and volumes by 1.5% on average. Its competing phases and elements may have used one too. Put on one zero, their energies agreed within 0.13 meV per atom in nine of ten, but about one magnetic run in fifty ended in another state."}, "notes": ["A learned potential took the relaxation's first steps, and DFT finished it. No distortion of lower symmetry was looked for, except any that an order of spins or orbitals brings, so the crystal may be unstable against one.", "The hull is built from a list of measured and predicted phases of these elements, in the same method. Most of those were relaxed by a learned potential and then loosely by DFT, which in a few left the potential's cell as it was.", "In our tests the cohesive energies of 22 transition metals missed by 0.4 eV per atom on average, and a compound carries its elements' errors in proportion.", "The states at the Fermi level are averaged over about 0.1 eV.", "A label such as Si1 counts that element's sites, in the structure's order.", "The formation energy is relative to ω-Zr (lower in r²SCAN than its usual form), ω-Ti (lower in r²SCAN than its usual form) and diamond Si.", "Our list of phases has no other structure of this formula, so none was compared."], "values": {"formation_energy_eV_per_atom": -0.868, "energy_above_hull_meV_per_atom": 20, "cohesive_energy_eV_per_atom": 5.8, "band_gap_eV": 0.0, "states_at_fermi_level_per_eV_per_atom": 0.24, "unenhanced_sommerfeld_coefficient_mJ_per_K2_per_mol_of_atoms": 0.57, "density_g_per_cm3": 5.0, "volume_Å3_per_atom": 16.22, "magnetic_order": "none", "dimensions_of_bonding": 3, "is_polar": true, "nearest_neighbours_Å": {"Si–Si": 2.43, "Ti–Si": 2.58, "Zr–Si": 2.7}, "neighbours": {"Zr": "7 Si at 2.70 to 2.94 Å, 4 Ti (2 at 3.27, 1 at 3.60 and 1 at 3.62 Å) and 4 Zr at 3.35 Å", "Ti": "7 Si at 2.58 to 2.77 Å, 4 Zr (2 at 3.27, 1 at 3.60 and 1 at 3.62 Å) and 4 Ti at 3.34 Å", "Si1": "2 Si at 2.43 Å, 3 Ti (2 at 2.61 and 1 at 2.75 Å) and 4 Zr (1 at 2.70, 2 at 2.74 and 1 at 2.84 Å)", "Si2": "2 Si at 2.43 Å, 4 Ti (2 at 2.58, 1 at 2.63 and 1 at 2.77 Å) and 3 Zr (2 at 2.72 and 1 at 2.94 Å)"}, "lowest_mixture_of_other_formulas": [{"formula": "TiSi", "space_group": "Pnma", "share_of_atoms": 0.5, "formation_energy_eV_per_atom": -0.796, "structure_is_from": "the Materials Project"}, {"formula": "ZrSi", "space_group": "Cmcm", "share_of_atoms": 0.5, "formation_energy_eV_per_atom": -0.98, "structure_is_from": "the Materials Project"}], "energy_above_that_mixture_meV_per_atom": 20}, "structure": {"cell": {"a": 3.713, "b": 6.755, "c": 5.173}, "sites": [["Zr", "2a", 0, 0.076, 0], ["Ti", "2a", 0, 0.5744, 0.2479], ["Si", "2a", 0, 0.2224, 0.5145], ["Si", "2a", 0, 0.6907, 0.7339]], "relaxed_in": "r²SCAN", "before_relaxation": {"source": "a calculated one from the Open Quantum Materials Database", "space_group": "Pmn2_1", "cell": {"a": 3.726, "b": 6.772, "c": 5.184}, "sites": [["Zr", "2a", 0, 0.0755, 0], ["Ti", "2a", 0, 0.5743, 0.2473], ["Si", "2a", 0, 0.2231, 0.515], ["Si", "2a", 0, 0.6903, 0.7323]]}}, "notes_on_the_results": {"notes": ["The relaxed crystal is itself among the listed phases, one from OQMD.", "No lower state came from starting with parallel spins.", "It has no gap, as the valence and conduction bands overlap, by at least 0.47 eV."]}, "run_times": {"relaxation_and_ground_state": ["The learned potential PET-MAD, first guess at the structure, which DFT may not use (8 atoms): 17 s on 4 vCPUs (AMD EPYC).", "r²SCAN single point, 5 runs (8 atoms): from 11 s (240 k-points, light settings) to 29 s (240 k-points, spin-polarised, light settings) on 4 vCPUs, summing to 93 s.", "r²SCAN relaxation (8 atoms, 280 k-points, 6 steps): 11 s on 16 vCPUs (AMD EPYC).", "r²SCAN single point with band energies, 2 runs (8 atoms, 360 k-points): 12 s (bands at 290 k-points) and 20 s (bands at 915 k-points) on 16 vCPUs (AMD EPYC).", "r²SCAN single point with band energies, 2 runs (8 atoms, 360 k-points, bands at 25 k-points): 18 to 20 s each on 4 vCPUs (Intel Xeon).", "Together these used 21 vCPU-minutes."]}}